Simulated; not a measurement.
{"formula": "C11H15N5S", "space_group": "P-1", "property": "band gap under pressure", "method": {"name": "r²SCAN+rVV10, from cells of slightly less and more volume with the shape and atoms relaxed, at 0 K", "program": "dft", "known_error": "In our tests of r²SCAN on nine mostly stiff crystals without moments, the gap's dE/d ln V was on average 1.0 eV from the measured one and its dE/dP 7 meV per GPa, though a soft crystal's error per GPa can be many times that."}, "notes": ["Its molecules, chains or layers are only weakly bound to one another, so the modulus, and any slope per GPa, is rough.", "The remaining notes are on the crystal's structure and ground state.", "In a crystal of molecules, the gap in r²SCAN+rVV10 was typically 35 to 45% narrower than by G₀W₀ in our tests."], "values": {"gap_slope_with_pressure_meV_per_GPa": -120, "gap_slope_with_log_volume_eV": 1.62, "least_direct_gap_slope_with_log_volume_eV": 1.48, "hydrostatic_bulk_modulus_GPa": 13.5}, "structure": {"cell": {"a": 7.46, "b": 9.557, "c": 9.649, "alpha": 115.25, "beta": 104.8, "gamma": 96.27}, "sites": [["C", "2i", 0.0036, 0.0922, 0.3772], ["C", "2i", 0.0185, 0.0399, 0.7914], ["C", "2i", 0.0903, 0.5016, 0.8336], ["C", "2i", 0.1234, 0.7444, 0.2243], ["C", "2i", 0.2482, 0.3857, 0.4639], ["C", "2i", 0.3491, 0.3265, 0.3431], ["C", "2i", 0.4341, 0.3405, 0.1357], ["C", "2i", 0.4436, 0.2065, 0.3348], ["C", "2i", 0.4446, 0.7792, 0.25], ["C", "2i", 0.4678, 0.8488, 0.7812], ["C", "2i", 0.4713, 0.7802, 0.8827], ["H", "2i", 0.075, 0.6221, 0.8635], ["H", "2i", 0.1143, 0.9395, 0.5852], ["H", "2i", 0.1008, 0.9865, 0.1706], ["H", "2i", 0.1529, 0.244, 0.7891], ["H", "2i", 0.1506, 0.0496, 0.8803], ["H", "2i", 0.1372, 0.1076, 0.468], ["H", "2i", 0.1473, 0.4609, 0.7333], ["H", "2i", 0.1917, 0.5042, 0.9393], ["H", "2i", 0.2111, 0.5512, 0.2356], ["H", "2i", 0.2481, 0.5107, 0.5004], ["H", "2i", 0.3157, 0.3732, 0.571], ["H", "2i", 0.3963, 0.9438, 0.7913], ["H", "2i", 0.4003, 0.8171, 0.9727], ["H", "2i", 0.4312, 0.3987, 0.0603], ["H", "2i", 0.4447, 0.1565, 0.4168], ["N", "2i", 0.0289, 0.1939, 0.7947], ["N", "2i", 0.0966, 0.5979, 0.2102], ["N", "2i", 0.2938, 0.8333, 0.2528], ["N", "2i", 0.3446, 0.3924, 0.2447], ["N", "2i", 0.4078, 0.2532, 0.7503], ["S", "2i", 0.0049, 0.7161, 0.616]], "relaxed_in": "r²SCAN+rVV10", "starting_structure": "a measured one from the Crystallography Open Database"}, "ground_state": {"method": "r²SCAN+rVV10", "program": "dft", "energy_above_hull_meV_per_atom": 181, "band_gap_eV": 3.13, "magnetic_order": "none"}, "notes_on_the_results": {"notes": ["With 2% less and more volume (steps of 0.02 in ln V), and the shape and atoms relaxed, the pressure changes by +0.29 and −0.25 GPa, which is a bulk modulus of 13.5 GPa. Each 1% of volume changes a by 0.11%, b by 0.18% and c by 0.59%, and the angles too.", "The r²SCAN+rVV10 gap changes by −32 meV when squeezed and by +32 meV when stretched, so dE/d ln V is 1.62 eV and dE/dP is −119.6 meV per GPa.", "The least direct gap changes by −30 meV when squeezed and by +30 meV when stretched, so its dE/d ln V is 1.48 eV and its dE/dP is −110.0 meV per GPa.", "The remaining notes are on the crystal's structure and ground state.", "Its volume ends 7% smaller than in the measured structure from which it began. The calculation leaves out thermal and zero-point expansion."]}, "run_times": {"this_property": ["r²SCAN+rVV10 relaxation in a fixed cell, 11 runs (64 atoms, 80 k-points): from 15 s (1 step) to 3.2 min (11 steps) on 16 vCPUs, summing to 22 min.", "r²SCAN+rVV10 single point with band energies, 3 runs (64 atoms, 3×3×3 k-mesh, bands at 64 k-points): 15 to 33 s each on 16 vCPUs, summing to 80 s.", "Together these used 6.3 vCPU-hours."]}}